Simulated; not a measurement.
{"formula": "InCrF3", "space_group": "C2/m", "property": "Bader charges", "method": {"name": "r²SCAN+U+rVV10 (U = 1 eV on Cr), with Bader's analysis of the density", "program": "our DFT code", "known_error": "In our tests on over 100 crystals, our DFT code's and VASP's mean charges of an element differed by 0.01 e in the median, and by about 0.3 e at most, in perchlorates, where our DFT code's match a calculation with all the electrons."}, "notes": ["A Bader charge is not an oxidation state: in a salt it's usually smaller, and in an alloy it also counts how the atoms share the space.", "Our own script averages the atoms' charges, and gives any maximum of the density on a bond between two like atoms of a non-metal or metalloid to those atoms.", "The remaining notes are on the crystal's structure and ground state.", "In our tests on five chlorides and bromides, the gap in r²SCAN with a U was up to 1.5 eV too narrow. We have tested no fluoride, whose gap may be several eV too narrow.", "r²SCAN+U+rVV10 can choose the wrong magnetic order, or give one to a crystal that really has none."], "caution": "The crystal's structure or ground state is in some doubt; see the notes after the results.", "values": {"mean_charges_e": {"In": 0.83, "Cr": 1.61, "F": -0.81}, "mean_basin_volumes_Å3": {"In": 25.1, "Cr": 11.0, "F": 13.5}}, "structure": {"cell": {"a": 15.619, "b": 3.161, "c": 7.509, "beta": 124.18}, "sites": [["In", "4i", 0.1348, 0, 0.3448], ["Cr", "4i", 0.3761, 0, 0.1806], ["F", "4i", 0.0578, 0, 0.8713], ["F", "4i", 0.2041, 0, 0.8146], ["F", "4i", 0.4264, 0, 0.5341]], "relaxed_in": "r²SCAN+U+rVV10 (U = 1 eV on Cr)", "starting_structure": "a calculated one from the Alexandria database"}, "ground_state": {"method": "r²SCAN+U+rVV10", "program": "our DFT code", "energy_above_hull_meV_per_atom": 174, "magnetic_order": "antiferromagnetic"}, "notes_on_the_results": {"notes": ["The remaining notes are on the crystal's structure and ground state.", "The crystal's relaxation moved far from the starting structure."]}, "run_times": {"this_property": ["Our DFT code, r²SCAN+U+rVV10 single point with Bader charges (20 atoms, 144 k-points, spin-polarised): 50 s on 16 vCPUs (AMD EPYC)."]}}